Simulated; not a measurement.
{"formula": "SnHPO4", "space_group": "P2_1/c", "property": "band gap under pressure", "method": {"name": "r²SCAN+rVV10, from cells of slightly less and more volume with the shape and atoms relaxed, at 0 K", "program": "dft", "known_error": "In our tests of r²SCAN on nine mostly stiff crystals without moments, the gap's dE/d ln V was on average 1.0 eV from the measured one and its dE/dP 7 meV per GPa, though a soft crystal's error per GPa can be many times that."}, "notes": ["Its molecules, chains or layers are only weakly bound to one another, so the modulus, and any slope per GPa, is rough.", "The slopes leave out spin–orbit coupling, which can change them.", "The remaining notes are on the crystal's structure and ground state.", "The gap in r²SCAN+rVV10 is typically 20 to 30% too narrow, by our tests."], "caution": "Some of these results are doubtful; see the notes after them.", "values": {"gap_slope_with_pressure_meV_per_GPa": null, "gap_slope_with_log_volume_eV": null, "least_direct_gap_slope_with_log_volume_eV": null, "hydrostatic_bulk_modulus_GPa": 29.5}, "structure": {"cell": {"a": 4.595, "b": 13.431, "c": 5.753, "beta": 98.37}, "sites": [["Sn", "4e", 0.0609, 0.1552, 0.119], ["H", "4e", 0.4118, 0.0131, 0.7093], ["P", "4e", 0.4184, 0.6506, 0.9251], ["O", "4e", 0.186, 0.7183, 0.7864], ["O", "4e", 0.3127, 0.2135, 0.4658], ["O", "4e", 0.3039, 0.59, 0.1151], ["O", "4e", 0.4878, 0.0805, 0.7699]], "relaxed_in": "r²SCAN+rVV10", "starting_structure": "a measured one from the Crystallography Open Database"}, "ground_state": {"method": "r²SCAN+rVV10", "program": "dft", "energy_above_hull_meV_per_atom": 0, "band_gap_eV": 3.71, "band_gap_with_spin_orbit_eV": 3.68, "magnetic_order": "none"}, "notes_on_the_results": {"notes": ["With 2% less and more volume (steps of 0.02 in ln V), and the shape and atoms relaxed, the pressure changes by +0.65 and −0.53 GPa, which is a bulk modulus of 29.5 GPa. Each 1% of volume changes a by 0.06%, b by 0.54% and c by 0.41%, and the angles too.", "The r²SCAN+rVV10 gap changes by −11 meV when squeezed and by +20 meV when stretched. Those make no single slope. The squeezed side alone gives a dE/d ln V of 0.53 eV and the stretched side 0.98, and neither counts as a result.", "The least direct gap changes by −11 meV when squeezed and by +20 meV when stretched. Those make no single slope. The squeezed side alone gives a dE/d ln V of 0.53 eV and the stretched side 0.98, and neither counts as a result."]}, "run_times": {"this_property": ["r²SCAN+rVV10 relaxation in a fixed cell, 9 runs (28 atoms, 112 k-points): from 15 s (1 step) to 67 s (10 steps) on 16 vCPUs (AMD EPYC), summing to 6.6 min.", "r²SCAN+rVV10 single point with band energies, 3 runs (28 atoms, bands at 42 k-points): from 11 s to 13 s (both of those: 30 k-points) on 16 vCPUs (AMD EPYC), summing to 36 s.", "Together these used 1.9 vCPU-hours."]}}